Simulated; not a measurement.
{"formula": "RbLi2SnF8", "space_group": "P-1", "property": "band gap", "method": {"name": "HSE06, without phonons or spin–orbit coupling, but for the values that name the coupling", "program": "dft", "known_error": "We have no test on such magnets, and in our tests on 44 magnetic insulators of 3d metals HSE06 missed the measured gap by 0.7 eV on average."}, "notes": ["That is with the moments along c, and is only an estimate, since a magnet's band edges may be other states in the two methods.", "Coordinates of k are in the reciprocal axes of the conventional cell.", "The remaining notes are on the crystal's structure and ground state.", "r²SCAN can choose the wrong magnetic order, or give one to a crystal that really has none."], "caution": "The crystal's structure or ground state is in some doubt; see the notes after the results.", "values": {"band_gap_eV": 4.37, "gap_type": "direct", "valence_top_at": "zone-boundary point k = (0.5, 0, 0)", "conduction_bottom_at": "zone-boundary point k = (0.5, 0, 0)", "least_direct_gap_eV": 4.37, "band_gap_with_spin_orbit_eV": 4.37, "sizes_of_the_largest_moments_within_atomic_spheres_μB": {"F": 0.48}}, "structure": {"cell": {"a": 4.714, "b": 4.699, "c": 7.929, "alpha": 92.42, "beta": 92.71, "gamma": 91.41}, "sites": [["Rb", "1a", 0, 0, 0], ["Li", "2i", 0.4798, 0.5029, 0.316], ["Sn", "1b", 0, 0, 0.5], ["F", "2i", 0.2061, 0.1857, 0.3234], ["F", "2i", 0.2191, 0.2091, 0.6863], ["F", "2i", 0.2859, 0.6968, 0.5028], ["F", "2i", 0.3504, 0.5289, 0.0792]], "relaxed_in": "r²SCAN", "starting_structure": "a calculated one from the Alexandria database"}, "ground_state": {"method": "r²SCAN", "program": "dft", "energy_above_hull_meV_per_atom": 56, "band_gap_eV": 2.41, "band_gap_with_spin_orbit_eV": 2.41, "magnetic_order": "ferromagnetic", "kind_of_order_is_decided_in_this_method": false}, "notes_on_the_results": {"notes": ["Both edges belong to the minority spin.", "The valence bands are as high at the zone-boundary point k = (0.5, 0, −0.5), to within 0.01 eV.", "Spin–orbit coupling doesn't change the gap in r²SCAN on this structure, and so is taken not to change HSE06's.", "The remaining notes are on the crystal's structure and ground state.", "The magnetic order is undecided, since the lowest states are too close to rank with confidence."]}, "run_times": {"this_property": ["HSE06 single point with band energies (12 atoms, 50 k-points, bands at 8 k-points, spin-polarised): 35 s on 16 vCPUs (Intel Xeon)."]}}